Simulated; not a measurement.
{"formula": "NiCu", "space_group": "P4/mmm", "property": "dilute substitutional solute", "of": {"solute": "Si"}, "method": {"name": "r²SCAN supercell, relaxed in a fixed cell and corrected for its strain", "program": "our DFT code", "known_error": "In pure non-magnetic metals, plain r²SCAN missed 22 measured heats of solution by 0.13 eV on average and up to 0.5, 32 changes of volume by 0.6 Å³ and up to 3.8, with transition metals' the worst, and 18 bindings with a vacancy by 0.07 eV and up to 0.2, and all three heats at saturation were 0.3 to 0.7 eV too high; no compound was checked; no magnet was checked in this functional."}, "notes": ["One atom of Si took the place of one of Cu or Ni in a ferromagnetic supercell of 64 atoms that repeats every 9.9 Å, and the atoms were relaxed in the fixed cell. Each of two unlike sites was calculated.", "No site between the atoms was calculated. Each relaxation kept its starting symmetry, so a lower form with less would have been missed. Zero-point motion and the entropy of vibrations are left out."], "caution": "The crystal's structure or ground state is in some doubt; see the notes after the results.", "structure": {"cell": {"a": 2.484, "c": 3.531}, "sites": [["Ni", "1a", 0, 0, 0], ["Cu", "1d", 0.5, 0.5, 0.5]], "relaxed_in": "r²SCAN", "starting_structure": "an ordered model of a disordered alloy, made by putting other elements into a structure from the Materials Project or the Crystallography Open Database and relaxing it with the learned potential PET-OMat"}, "values": {"replaces": "Cu", "heat_of_solution_from_its_element_eV": -1.81, "chemical_potential_of_the_replaced_atom_for_that_heat_from_its_element_eV": 0.0, "heat_of_solution_at_saturation_eV": -0.07, "change_of_volume_Å3_per_solute_atom": -0.9}, "ground_state": {"method": "r²SCAN", "program": "our DFT code", "energy_above_hull_meV_per_atom": 80, "magnetic_order": "ferromagnetic"}, "repeats": [{"of": "a solute", "report": ["Si as a solute, by VASP in r²SCAN, with the atoms where our DFT code left them, and our DFT code's values in brackets: its heat of solution is −1.83 eV (−1.81), its heat at saturation is −0.08 eV (−0.07) and it changes the volume by −0.9 Å³ (−0.9).", "Only the sites that gave those values were repeated. The repeat keeps the first calculation's atoms and supercell, so it doesn't show whether a lower form was missed, or test the supercell's size. It takes the first calculation's corrections for finer k-points and for the cell's swelling, its bulk modulus, and its chemical potentials as counted from the elements."], "run_times": {"this_calculation": ["Our DFT code, r²SCAN single point (2 atoms, 864 k-points, spin-polarised): 7 s on 4 vCPUs (AMD EPYC)."]}}], "notes_on_the_results": {"notes": ["Its heat of solution on Cu is −1.81 eV, counted from Si (space group Fd-3m), so dissolving it gives off heat. That is for the growth of the host that favours the solute most, with a chemical potential, counted from the element at 0 K, of 0.00 eV for Cu, in equilibrium with elemental Ni. It would be −1.50 eV on Ni, in the growth that favours each. At saturation the heat on Cu is −0.07 eV, with chemical potentials, counted from the elements at 0 K, of −1.75 eV for Si and 0.00 eV for Cu, in equilibrium with elemental Cu and solid Ni₃Si from the Materials Project. With little or no cost even then, it may dissolve far beyond the dilute limit, or form a compound that isn't listed. The host lies 80 meV per atom above its competing phases, which set the chemical potentials. Its own atoms' are on average that much higher, and one element's may be several times that, which would shift the heats.", "Relaxing moves the nearest atoms: 4 Cu by 0.04 Å outwards on average; 8 Ni by 0.06 Å inwards on average. By the cell's stress and the host's bulk modulus, each atom of Si would shrink the crystal by 0.9 Å³, or 9% of a mean atom's volume. The Si has next to no moment. It changes the crystal's net moment by −1.76 μB.", "The remaining notes are on the crystal's structure and ground state.", "Another structure of this formula, one from the Materials Project in space group R-3m, lies 41 meV per atom below the crystal.", "DFT often gives a metal weak moments that the real one lacks, so this one's may not be real."]}, "run_times": {"this_property": ["Our DFT code, r²SCAN single point, 3 runs (2 atoms, 6,400 k-points, spin-polarised): 20 to 24 s each on 4 vCPUs (AMD EPYC), summing to 64 s.", "Our DFT code, r²SCAN single point, 2 runs (64 atoms, 200 k-points, spin-polarised): 3.6 to 4.5 min each on 16 vCPUs (AMD EPYC).", "Our DFT code, r²SCAN relaxation in a fixed cell, 4 runs (64 atoms, 3×3×3 k-mesh, spin-polarised): from 69 s to 77 s (both of those: 4 steps) on 16 vCPUs (AMD EPYC), summing to 4.8 min.", "Its runs, timed or not, include those on the perfect crystal, but not any shared ones behind its elements' energies and its competing phases."]}}